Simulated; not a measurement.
{"material": "amorphous SiO₂/largely crystalline HfO₂ with an oxide layer of 50% Ba and 50% In, at 3.6×10¹⁴ cations/cm²", "family": "thinner and thicker dipole layers between amorphous silica and largely crystalline hafnia", "design": {"dopant": "Ba", "codopant": "In", "share": 50, "cations": 4}, "added_cations_1e14_per_cm2": {"Ba": 1.81, "In": 1.81}, "method": "Learned potentials made this structure. NEP89 quenched the two films, and PET-MAD relaxed them, and then, with every mass set to 25 u, melted the middle of the stack at 5000 K, held it at 3200 K for 4.5 ps, cooled it to 1400 K in 9 ps and then to 100 K, and relaxed it. r²SCAN at 500 eV (PAW, Γ point, dipole correction) then relaxed it for up to 12 steps, towards 0.12 eV/Å. Atoms tagged 0 stayed where the potentials put them, and those tagged 2 moved as one body. The undoped stacks' and crystalline oxides' values were calculated beforehand in the DFT code, with the same PAW files. A threshold shift is the vacuum step of a blank, which is the same stack with a layer of HfO₂, less this stack's. The blank's layer has as many cations as this one. What HSE06 adds to the blank is taken from a blank with eight. No cell was tested for whether bonds still join the silica to the hafnia.", "check_against_measurements": "At this dose the method failed its check. With La, Al and Y, mean shifts from the blank were 0.165 V off, where predicting no shift gives 0.166, though the three came out in the measured order. From the stack with no layer, which wasn't the check's zero, they were 0.05 V off. The measured values were interpolated or scaled from other doses, and the other elements and quantities are unchecked at this one. No measured shift was compared for Ba. No measured shift was compared for In.", "limits": "There is no silicon channel, gate metal or fixed charge, and the layer was put at the interface by hand. The potentials have no explicit long-range electrostatics. PET-MAD's energies favour large dipoles more than r²SCAN's do, so it probably exaggerates differences between layers. The slab's free faces can set its gap. The melt's height is fixed by an assumed volume for each oxide, which the added thickness mostly repeats.", "note": "This is one small glass. Its step scatters from glass to glass by 0.6 to 1.2 V, depending on the layer, so only the mean of many is a prediction. A state's shares are as the DFT code divides it among the atoms, and another division would give other shares.", "zero_of_the_shifts": "The blank only adds HfO₂ to HfO₂, which should shift nothing, yet its vacuum step lies 0.21 ± 0.05 V from that of the stack with no layer, for an unknown cause. So the zero of these shifts is unsure by about that much, and those from the blank were mostly more negative than the measured ones.", "threshold_shift_of_all_cells_V": {"mean": -0.468, "standard_error": 0.082, "cells": 128, "mean_from_the_stack_with_no_layer": -0.255}, "r2SCAN": {"vacuum_step_hafnia_less_silica_eV": -1.05, "slab_gap_eV": 3.952, "highest_filled_state_shares": {"O": 0.94, "Si": 0.04, "Hf": 0.0, "In": 0.0, "Ba": 0.02}, "lowest_empty_state_shares": {"O": 0.56, "Si": 0.02, "Hf": 0.26, "In": 0.14, "Ba": 0.02}, "threshold_shift_V": -0.033, "largest_force_left_eV_per_angstrom": 0.119, "dopants": {"Ba": {"effective_coordination_number": 4.22, "oxygen_bond_angstrom": 2.668, "share_of_its_oxygens_on_Si": 0.3, "share_of_its_oxygens_on_Hf": 0.7}, "In": {"effective_coordination_number": 4.87, "oxygen_bond_angstrom": 2.128, "share_of_its_oxygens_on_Si": 0.36, "share_of_its_oxygens_on_Hf": 0.73}}, "Si_O_Si_bridges": 45, "oxygens_on_one_Si": 6, "O_O_bonds": 0}, "structure_from_the_learned_potentials": {"cell_angstrom": [10.5, 10.5, 28.0], "elements": "O O Si Si Si Si O Si O O O Si O O O O O O O O Si Si Si Si O O O O O O O Si O O O O O O Si O Si O O O Si Si Si Si O O Si Si Si O O O Si O O O O O O Si Si Si O O O O O O Hf O O O Hf O Hf O O Hf Hf O Hf O O O O Hf O Hf Hf O O O O O O O O O O O O O O O O Hf O O Hf Hf O Hf O O O O Hf Hf Hf O Hf Hf Hf Hf O O O O O O Hf O O O O Hf Hf O O Hf O O In O O In O Ba Ba", "tags": "010000111110011101010010010000100010011011011011111011111011000100110000112111222221222122211122112221212111111212222112121212211211222112112121111111111", "positions_angstrom": [[1.488, 1.186, 6.958], [4.224, 2.704, 11.928], [5.208, 3.607, 6.302], [2.001, 6.512, 8.523], [0.108, 1.765, 7.652], [2.524, 10.424, 6.732], [9.886, 3.841, 11.359], [7.974, 0.978, 11.861], [1.559, 2.457, 11.396], [5.386, 10.04, 12.874], [6.86, 2.093, 12.076], [10.142, 4.735, 7.952], [2.964, 9.984, 8.25], [9.624, 8.887, 10.354], [4.776, 9.568, 10.244], [8.122, 0.325, 13.426], [0.076, 7.246, 5.158], [9.37, 8.575, 12.966], [6.92, 10.474, 6.17], [5.914, 7.634, 11.991], [5.449, 0.636, 6.504], [6.545, 5.991, 6.443], [6.48, 6.628, 10.83], [3.738, 6.014, 6.167], [5.057, 3.62, 7.918], [6.069, 3.607, 10.172], [7.717, 6.801, 5.687], [5.443, 2.107, 5.825], [2.614, 6.814, 5.334], [1.752, 9.341, 5.8], [2.351, 7.136, 9.952], [5.653, 4.68, 8.981], [9.348, 0.839, 7.143], [1.266, 7.563, 7.526], [7.312, 7.708, 9.96], [9.539, 5.99, 7.131], [3.376, 6.123, 7.752], [3.528, 8.266, 12.196], [9.142, 5.148, 10.76], [9.103, 8.836, 6.273], [4.936, 8.978, 11.762], [0.117, 1.951, 9.278], [10.342, 3.314, 7.172], [9.496, 1.362, 11.51], [5.733, 3.326, 11.798], [9.23, 7.217, 6.087], [3.039, 1.732, 11.417], [9.413, 9.866, 13.984], [5.223, 5.89, 10.105], [9.086, 4.725, 9.193], [0.048, 2.423, 10.851], [4.172, 0.146, 9.129], [2.417, 7.193, 11.574], [7.655, 5.564, 11.27], [9.999, 6.452, 11.254], [5.446, 1.734, 15.174], [10.109, 8.022, 11.622], [7.96, 9.428, 8.367], [3.497, 1.395, 9.874], [7.498, 10.29, 10.866], [6.523, 4.466, 5.876], [3.907, 4.44, 5.739], [3.986, 0.092, 5.984], [8.077, 9.109, 9.903], [1.427, 7.761, 5.91], [8.323, 10.082, 6.941], [5.881, 4.455, 12.901], [2.392, 5.866, 12.362], [5.176, 6.732, 5.976], [1.083, 5.178, 8.563], [6.45, 5.825, 8.094], [5.37, 0.556, 8.124], [7.142, 1.617, 18.64], [5.506, 7.282, 17.769], [7.48, 4.108, 21.02], [1.873, 8.142, 15.102], [6.248, 0.173, 14.515], [9.282, 5.668, 19.078], [7.481, 7.889, 22.398], [0.485, 6.642, 20.817], [3.98, 4.114, 21.029], [5.731, 5.224, 21.303], [3.979, 7.892, 22.404], [2.566, 0.117, 15.383], [5.731, 10.48, 21.311], [0.481, 4.113, 21.029], [9.23, 1.343, 22.791], [5.267, 2.306, 18.073], [2.23, 1.348, 22.799], [3.98, 2.644, 22.422], [5.731, 1.345, 22.789], [0.741, 6.559, 18.576], [7.383, 6.316, 18.499], [0.344, 5.702, 16.886], [2.231, 9.04, 22.835], [2.23, 3.792, 22.842], [2.516, 1.957, 17.482], [0.401, 0.351, 16.965], [9.227, 3.788, 22.84], [0.483, 9.367, 21.019], [3.973, 1.394, 20.836], [7.34, 0.282, 17.113], [2.229, 6.597, 22.782], [0.188, 3.263, 18.432], [7.479, 1.39, 20.834], [8.031, 3.129, 17.997], [10.246, 3.08, 15.633], [5.772, 5.248, 19.2], [5.897, 9.044, 15.52], [4.007, 5.96, 18.336], [7.807, 8.317, 18.121], [3.968, 6.643, 20.818], [9.162, 9.638, 17.403], [0.482, 7.89, 22.404], [5.733, 9.036, 22.83], [2.231, 10.486, 21.316], [7.481, 9.363, 21.012], [2.254, 5.312, 19.2], [0.249, 8.441, 17.857], [3.979, 9.367, 21.019], [2.045, 9.131, 16.801], [0.48, 2.643, 22.423], [3.876, 0.955, 18.686], [9.232, 6.593, 22.771], [0.597, 1.448, 18.725], [9.23, 5.224, 21.303], [2.23, 5.23, 21.308], [5.903, 9.194, 17.505], [5.733, 0.001, 19.21], [5.734, 3.79, 22.841], [7.836, 5.542, 16.74], [2.105, 0.126, 19.262], [5.729, 6.596, 22.769], [0.482, 1.395, 20.836], [7.48, 2.641, 22.419], [4.132, 4.982, 16.611], [9.232, 0.447, 19.053], [9.229, 9.033, 22.829], [1.167, 8.263, 11.973], [9.492, 4.195, 17.12], [9.232, 10.48, 21.312], [2.616, 7.422, 17.819], [7.479, 6.636, 20.815], [1.234, 1.676, 15.47], [2.859, 0.396, 12.245], [3.952, 9.829, 17.481], [4.172, 2.933, 16.234], [0.263, 0.249, 13.996], [8.922, 9.387, 15.416], [2.169, 9.584, 13.595], [2.557, 2.973, 14.908], [6.151, 6.078, 14.71], [1.691, 5.373, 14.671]]}, "structure_after_r2SCAN": {"cell_angstrom": [10.5, 10.5, 28.0], "elements": "O O Si Si Si Si O Si O O O Si O O O O O O O O Si Si Si Si O O O O O O O Si O O O O O O Si O Si O O O Si Si Si Si O O Si Si Si O O O Si O O O O O O Si Si Si O O O O O O Hf O O O Hf O Hf O O Hf Hf O Hf O O O O Hf O Hf Hf O O O O O O O O O O O O O O O O Hf O O Hf Hf O Hf O O O O Hf Hf Hf O Hf Hf Hf Hf O O O O O O Hf O O O O Hf Hf O O Hf O O In O O In O Ba Ba", "tags": "010000111110011101010010010000100010011011011011111011111011000100110000112111222221222122211122112221212111111212222112121212211211222112112121111111111", "positions_angstrom": [[1.488, 1.186, 6.958], [4.196, 2.583, 11.95], [5.208, 3.607, 6.302], [2.001, 6.512, 8.523], [0.108, 1.765, 7.652], [2.524, 10.424, 6.732], [9.819, 3.723, 11.357], [7.921, 0.879, 11.821], [1.516, 2.384, 11.42], [5.396, 9.944, 12.828], [6.845, 2.022, 11.938], [10.142, 4.735, 7.952], [2.964, 9.984, 8.25], [9.664, 8.753, 10.249], [4.748, 9.523, 10.215], [7.985, 0.175, 13.338], [0.076, 7.246, 5.158], [9.18, 8.317, 12.776], [6.92, 10.474, 6.17], [5.877, 7.567, 11.95], [5.449, 0.636, 6.504], [6.545, 5.991, 6.443], [6.474, 6.571, 10.818], [3.738, 6.014, 6.167], [5.057, 3.62, 7.918], [6.027, 3.559, 10.126], [7.717, 6.801, 5.687], [5.443, 2.107, 5.825], [2.614, 6.814, 5.334], [1.752, 9.341, 5.8], [2.355, 7.075, 9.969], [5.653, 4.68, 8.981], [9.348, 0.839, 7.143], [1.266, 7.563, 7.526], [7.324, 7.625, 9.933], [9.539, 5.99, 7.131], [3.376, 6.123, 7.752], [3.498, 8.2, 12.178], [9.097, 5.026, 10.723], [9.103, 8.836, 6.273], [4.912, 8.915, 11.726], [0.109, 1.903, 9.276], [10.342, 3.314, 7.172], [9.466, 1.239, 11.5], [5.697, 3.209, 11.725], [9.23, 7.217, 6.087], [2.991, 1.629, 11.448], [9.143, 9.573, 13.814], [5.202, 5.863, 10.088], [9.062, 4.631, 9.157], [0.012, 2.31, 10.859], [4.172, 0.146, 9.129], [2.432, 7.077, 11.588], [7.638, 5.49, 11.231], [10.037, 6.284, 11.156], [5.192, 1.319, 15.054], [10.086, 7.853, 11.513], [7.96, 9.428, 8.367], [3.465, 1.358, 9.896], [7.501, 10.176, 10.825], [6.523, 4.466, 5.876], [3.907, 4.44, 5.739], [3.986, 0.092, 5.984], [8.095, 9.019, 9.872], [1.427, 7.761, 5.91], [8.323, 10.082, 6.941], [5.858, 4.361, 12.787], [2.51, 5.752, 12.388], [5.176, 6.732, 5.976], [1.083, 5.178, 8.563], [6.45, 5.825, 8.094], [5.37, 0.556, 8.124], [6.574, 1.041, 18.375], [4.93, 6.688, 17.498], [6.885, 3.433, 20.719], [1.543, 7.746, 14.901], [6.19, -0.206, 14.61], [8.691, 5.018, 18.773], [6.886, 7.214, 22.098], [-0.109, 5.967, 20.516], [3.386, 3.439, 20.728], [5.136, 4.55, 21.002], [3.384, 7.217, 22.103], [2.178, -0.24, 15.391], [5.136, 9.806, 21.01], [-0.114, 3.438, 20.728], [8.636, 0.668, 22.49], [4.687, 1.711, 17.84], [1.635, 0.673, 22.498], [3.386, 1.969, 22.122], [5.136, 0.67, 22.488], [0.151, 5.919, 18.278], [6.8, 5.712, 18.211], [-0.231, 5.11, 16.561], [1.636, 8.365, 22.534], [1.636, 3.118, 22.541], [1.912, 1.466, 17.368], [-0.151, -0.224, 16.739], [8.632, 3.113, 22.54], [-0.111, 8.692, 20.718], [3.378, 0.72, 20.535], [6.791, -0.278, 16.82], [1.634, 5.923, 22.481], [-0.45, 2.63, 18.013], [6.884, 0.715, 20.533], [7.434, 2.504, 17.609], [9.688, 2.562, 15.244], [5.185, 4.626, 18.907], [5.394, 8.592, 15.282], [3.412, 5.382, 18.108], [7.255, 7.717, 17.813], [3.374, 5.968, 20.517], [8.638, 9.044, 17.163], [-0.112, 7.215, 22.102], [5.138, 8.361, 22.53], [1.636, 9.811, 21.015], [6.886, 8.688, 20.711], [1.65, 4.652, 18.898], [-0.34, 7.813, 17.559], [3.384, 8.692, 20.718], [1.512, 8.597, 16.643], [-0.114, 1.968, 22.122], [3.295, 0.35, 18.426], [8.637, 5.918, 22.47], [0.023, 0.869, 18.475], [8.636, 4.549, 21.002], [1.635, 4.555, 21.006], [5.35, 8.589, 17.252], [5.185, -0.598, 18.925], [5.139, 3.115, 22.54], [7.239, 4.989, 16.448], [1.522, -0.539, 18.952], [5.134, 5.921, 22.468], [-0.112, 0.72, 20.535], [6.886, 1.966, 22.118], [3.568, 4.463, 16.367], [8.64, -0.173, 18.783], [8.634, 8.358, 22.528], [1.118, 8.082, 11.968], [8.871, 3.622, 16.727], [8.637, 9.805, 21.011], [2.015, 6.84, 17.633], [6.884, 5.962, 20.514], [0.783, 1.288, 15.415], [2.763, 0.28, 12.244], [3.412, 9.177, 17.306], [3.756, 2.425, 15.989], [0.029, -0.139, 13.913], [8.396, 9.044, 15.136], [2.061, 9.384, 13.544], [2.097, 2.546, 14.742], [5.361, 5.855, 14.584], [1.159, 4.93, 14.34]]}, "run_times": ["melt and quench of 2 cells with the learned potential PET-MAD, 64 runs (153 atoms): 2,117 to 4,718 s each on 4 vCPUs (AMD EPYC, Intel Xeon).", "r²SCAN relaxation, 128 runs (153 atoms): 93 to 873 s each on 16 vCPUs (AMD EPYC, Intel Xeon).", "HSE06 single point, 4 runs (153 atoms): 339 to 853 s each on 16 vCPUs (AMD EPYC, Intel Xeon)."]}